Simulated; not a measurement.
{"compound": "Ti2(C7H17N2O)2(OiPr)6", "formula": "C32H76N4O8Ti2", "g_per_mol": 740.7, "ligands_with_charges_guessed_from_their_bond_lengths": {"C7H17N2O": "CN(C)CC([O-])CN(C)C, bound by 1 N and 1 O to 2 metal atoms in the start", "OiPr": "CC(C)[O-], bound 5 by 1 O, 1 by 1 O to 2 metal atoms in the start"}, "crystal": "This packing is hypothetical. The start is the measured structure of Zr2(C7H17N2O)2(OiPr)6 (at 203 K, Fleeting et al., 1999, doi:10.1039/a901666j; COD 7027343), with its Zr replaced by Ti. A real crystal of the compound, if there is one, may pack or join in another way, which would probably make it less volatile. Some of its sites were disordered, and only one of each was kept. As it's used here, it's in C2/c and is made of molecules, with 4 C32H76N4O8Ti2 in a primitive cell.", "method": "Plane-wave PAW DFT in VASP 6.6.1, at 520 eV, without spin–orbit coupling. rev-vdW-DF2 relaxed the crystal, with its cell and in its starting symmetry unless a mode at Γ proved clearly unstable, and the free molecule. r²SCAN-D4, r²SCAN+rVV10 and, in all but the dearest crystals, PBE0-D4 are single points on those structures. The compound is taken to stay this crystal and to evaporate whole: melting, other crystal forms, the loss of a ligand and decomposition weren't calculated, so a value doesn't show that it can be sublimed. Each molecule is in a cube that keeps it over 9 Å from its images, with a dipole correction. The crystal's k-mesh is 2×2×1 for its energies, in a primitive cell of 11.8×12.7×31.5 Å, and repeats over at least 10.5 Å for its relaxation. This crystal has no PBE0-D4, as it would probably have taken over 10 hours on the one machine of 32 CPUs that a run has. No other size of molecule was tried in the vapour. Its vibrations weren't calculated, so it has no vapour pressure, and the crystal's stability is untested.", "known_errors": ["In a check against measurements, rev-vdW-DF2 met our marks for enthalpies and temperatures, but missed our mark for changes between like compounds. They're mostly halides, carbonyls, cyclopentadienyls and β-diketonates, with no amide or alkoxide. Some vibrations, single points and gases' shapes were redone after its first scores.", "On 69 measured crystals the enthalpy's mean error was 13% in rev-vdW-DF2, 13% in r²SCAN-D4, 19% in r²SCAN+rVV10 and 11% in PBE0-D4, with biases of +8%, +3%, +17% and +3%. Part of that is the measurements', as two of one compound differ by 13% on average, in the 39 that have several. In rev-vdW-DF2 the change between 92 like pairs was off by 14 kJ/mol (81% of its mean size), with the right sign in 40 of the 53 changes of 10 kJ/mol or more.", "On 29, the kelvins at which a measured pressure is reached were off by 8%, 12%, 8% and 12%, in that order of methods, and the pressures by a mean 1.0, 1.6, 1.0 and 1.7 powers of ten. For the 16 metal-organics, hypothetical packings included, log10 of the calculated pressure over the measured one averaged +1.2, +1.9, +0.1 and +2.4, and 9 M(acac)3's entropies of sublimation were 12 to 20% too high, which r²SCAN+rVV10's high enthalpies offset.", "Hypothetical packings were off by 24% in 25 enthalpies and 15% in 6 temperatures, in rev-vdW-DF2. The worst temperature, ZrBr4's, was off by -44%.", "A second DFT program, our DFT code, repeated 44 early crystals' static energies on the same structures. It differed by a mean 1.5% in r²SCAN+rVV10, but was always lower in rev-vdW-DF2: by 4 to 7% for compounds with carbon, and by up to 18% for halides.", "In small crystals, 680 eV (six tested) or finer grids (five) moved the static energies by 0.6% at most. Another 3 Å on the least vacuum and the mesh's least repeat (eleven) moved them by up to 0.3%, or 2% in SbI3. A larger cell for the vibrations moved six crystals' entropies by up to 1.6%, and their lowest optical modes by up to 7%, but in 39 whose first cell had forces of over 0.04 eV/Å it moved the entropy by up to 6%, and in 17 of those a low mode by 10 to 58%. ", "For a random 30 early molecules of over 35 atoms, a longer search of the gas's shapes, from another seed, gained at most 0.6 kJ/mol (0.3% of the static energy). "], "spin": {"net_unpaired_electrons": "0", "about": "No other spin was near it in its starting shape. The monomer's spin was chosen separately."}, "sublimation": [{"change": "Ti2(C7H17N2O)2(OiPr)6, crystal → Ti2(C7H17N2O)2(OiPr)6, gas", "static_energy_kJ_per_mol": {"rev-vdW-DF2": 159.5, "r²SCAN-D4": 132.4, "r²SCAN+rVV10": 167.3, "range": "34.9 kJ/mol, 23% of their mean size"}, "enthalpy_at_298_K_kJ_per_mol_guessed_as_2RT_less": {"rev-vdW-DF2": 154.6, "r²SCAN-D4": 127.5, "r²SCAN+rVV10": 162.4, "range": "34.9 kJ/mol, 24% of their mean size"}}, {"change": "1/2 Ti2(C7H17N2O)2(OiPr)6, crystal → TiC16H38N2O4 (the monomer), gas", "static_energy_kJ_per_mol": {"rev-vdW-DF2": 101.0, "r²SCAN-D4": 88.4, "r²SCAN+rVV10": 113.9, "range": "25.5 kJ/mol, 25% of their mean size"}, "enthalpy_at_298_K_kJ_per_mol_guessed_as_2RT_less": {"rev-vdW-DF2": 96.0, "r²SCAN-D4": 83.4, "r²SCAN+rVV10": 109.0, "range": "25.6 kJ/mol, 27% of their mean size"}}], "parts_of_the_first_static_energy_kJ_per_mol": {"parting_the_rigid_molecules_in_rev-vdW-DF2": 192.8, "their_relaxing_in_the_gas_in_rev-vdW-DF2": -33.3, "the_D4_term_of_r²SCAN-D4": 117.3}, "in_rev-vdW-DF2": {"mean_bonds_Å": {"relaxed_crystal": {"Ti–O": 1.98, "Ti–N": 2.934, "Ti to Ti (bridged, and perhaps no bond)": 3.029}, "gas": {"Ti–O": 1.98, "Ti–N": 3.14, "Ti to Ti (bridged, and perhaps no bond)": 2.993}}, "crystal": {"density_g_per_cm3": 1.197, "short_contacts_between_molecules_Å": {"N···H": 2.37, "C···H": 2.68, "H···H": 2.21}, "space_group": "C2/c", "hall_symbol": "-C 2yc", "cell_Å_and_degrees": [22.387, 11.832, 31.498, 90.0, 99.819, 90.0], "fractional_sites": "Ti 0.6397 0.4826 0.6470; Ti 0.7586 0.4532 0.6146; O 0.6383 0.5626 0.6965; O 0.5767 0.5523 0.6124; O 0.6012 0.3519 0.6607; O 0.7729 0.4891 0.5602; O 0.8363 0.4382 0.6426; O 0.7257 0.4031 0.6683; O 0.6697 0.4069 0.5934; O 0.7143 0.5896 0.6271; N 0.5677 0.1818 0.5412; N 0.6627 0.8885 0.6089; N 0.7626 0.2598 0.5952; N 0.8341 0.7122 0.6304; C 0.5637 0.1375 0.4978; C 0.5114 0.1695 0.5579; C 0.6724 0.9368 0.6520; C 0.6051 0.9276 0.5846; C 0.6152 0.5953 0.7672; C 0.5597 0.7011 0.7026; C 0.5429 0.6039 0.5380; C 0.9691 0.0455 0.5864; C 0.5679 0.1894 0.6961; C 0.5067 0.3707 0.6871; C 0.6910 0.5551 0.5051; C 0.8009 0.5755 0.4970; C 0.9348 0.4314 0.6213; C 0.9237 0.4564 0.6990; C 0.7811 0.5141 0.7285; C 0.7269 0.3323 0.7402; C 0.5944 0.2947 0.5481; C 0.6630 0.7649 0.6095; C 0.6197 0.6466 0.7232; C 0.5294 0.6040 0.5840; C 0.5699 0.3184 0.6941; C 0.7544 0.5042 0.5153; C 0.8968 0.4028 0.6557; C 0.7614 0.3974 0.7104; C 0.6528 0.2940 0.5817; C 0.7223 0.7088 0.6306; C 0.8146 0.2344 0.5737; C 0.7657 0.1854 0.6332; C 0.8527 0.7671 0.6718; C 0.8788 0.7299 0.6026; C 0.7055 0.2403 0.5646; C 0.7745 0.7498 0.6091; H 0.6079 0.1450 0.4872; H 0.5291 0.1807 0.4735; H 0.5519 0.0470 0.4975; H 0.5179 0.2008 0.5913; H 0.9986 0.5795 0.5582; H 0.9727 0.7166 0.5387; H 0.7189 0.9206 0.6688; H 0.6402 0.9022 0.6723; H 0.6657 0.0289 0.6498; H 0.5980 0.8903 0.5520; H 0.6053 0.0203 0.5813; H 0.5659 0.9022 0.6001; H 0.6588 0.5585 0.7823; H 0.5806 0.5280 0.7634; H 0.6020 0.6604 0.7889; H 0.5626 0.7346 0.6704; H 0.5486 0.7713 0.7229; H 0.5225 0.6390 0.6993; H 0.5054 0.6432 0.5158; H 0.5848 0.6508 0.5361; H 0.5485 0.5169 0.5271; H 0.9590 0.0486 0.6194; H 0.9707 0.9560 0.5768; H 0.9318 0.0870 0.5645; H 0.6141 0.1541 0.7013; H 0.5428 0.1546 0.6657; H 0.5452 0.1609 0.7227; H 0.5100 0.4634 0.6868; H 0.9817 0.8456 0.7129; H 0.9807 0.8435 0.6559; H 0.6588 0.5052 0.5201; H 0.6914 0.6419 0.5179; H 0.6753 0.5591 0.4699; H 0.7914 0.5760 0.4615; H 0.8469 0.5420 0.5076; H 0.7998 0.6635 0.5084; H 0.9134 0.3996 0.5895; H 0.9804 0.3939 0.6297; H 0.9396 0.5236 0.6189; H 0.8987 0.4309 0.7246; H 0.9219 0.5492 0.6962; H 0.9715 0.4307 0.7083; H 0.8053 0.5598 0.7061; H 0.8118 0.5058 0.7597; H 0.7412 0.5638 0.7332; H 0.6877 0.3815 0.7466; H 0.7568 0.3153 0.7712; H 0.7106 0.2507 0.7259; H 0.5628 0.3535 0.5600; H 0.6043 0.3303 0.5175; H 0.6532 0.7354 0.5757; H 0.6262 0.7317 0.6256; H 0.6552 0.7133 0.7280; H 0.5259 0.6935 0.5944; H 0.5953 0.3500 0.7252; H 0.7532 0.4190 0.5002; H 0.8969 0.3094 0.6602; H 0.8029 0.3488 0.7073; H 0.6429 0.2470 0.6101; H 0.7314 0.7301 0.6654; H 0.8148 0.2936 0.5468; H 0.8570 0.2439 0.5966; H 0.8119 0.1464 0.5614; H 0.7648 0.0954 0.6233; H 0.7276 0.2035 0.6500; H 0.8081 0.2023 0.6556; H 0.8973 0.7345 0.6871; H 0.8203 0.7497 0.6935; H 0.8567 0.8610 0.6687; H 0.9236 0.7022 0.6193; H 0.8828 0.8208 0.5937; H 0.8667 0.6802 0.5729; H 0.6979 0.1486 0.5586; H 0.7104 0.2818 0.5339; H 0.7668 0.7169 0.5758; H 0.7722 0.8441 0.6069"}, "gas": {"Ti2(C7H17N2O)2(OiPr)6": {"search": "The learned potential OrbMol-v2 relaxed 72 shaken starts, with any groups turned, and no other isomer tried. DFT relaxed the shape that it has in the crystal's start, and the potential's lowest. The second ended lower, by 15.7 kJ/mol.", "ligand_atoms_at_bonding_distance": "Ti has 6 O; Ti has 1 N and 5 O", "dipole_D": 1.93, "structure_Å": "Ti -0.131 -1.174 0.859; Ti -0.032 1.564 -0.345; O -1.679 -2.133 0.776; O 0.995 -2.442 0.148; O 0.285 -1.376 2.647; O 1.272 2.168 -1.526; O -1.308 2.781 -0.712; O -1.079 0.702 1.199; O 1.331 0.363 0.639; O -0.427 -0.164 -1.164; N 4.184 0.692 3.013; N -1.162 -2.684 -3.814; N 0.880 3.001 1.268; N -2.597 1.115 -3.296; C 5.562 0.234 2.892; C 3.638 0.320 4.313; C -2.337 -3.401 -3.341; C -0.260 -3.587 -4.513; C -3.617 -3.337 1.556; C -1.661 -4.531 0.481; C 2.261 -4.429 -0.307; C 3.059 -2.152 -1.070; C 0.043 -1.699 5.013; C 1.001 -3.510 3.523; C 2.409 0.934 -3.255; C 3.394 3.037 -2.264; C -2.973 4.447 -0.147; C -1.378 4.754 -2.095; C -3.425 0.573 0.446; C -2.769 0.324 2.888; C 3.371 0.180 1.911; C -0.460 -1.976 -2.742; C -2.500 -3.256 0.517; C 2.310 -2.935 0.008; C 0.007 -2.355 3.634; C 2.552 1.790 -2.000; C -2.175 3.759 -1.252; C -2.443 0.978 1.547; C 2.018 0.882 1.775; C -1.196 -0.722 -2.231; C 1.091 4.358 0.727; C 0.060 3.105 2.492; C -3.832 0.347 -3.408; C -2.548 2.115 -4.355; C 2.190 2.380 1.576; C -1.404 0.264 -3.386; H 5.983 0.565 1.931; H 5.649 -0.877 2.946; H 6.168 0.663 3.704; H 3.592 -0.787 4.449; H 2.620 0.717 4.435; H 4.269 0.740 5.111; H -3.048 -2.709 -2.868; H -2.082 -4.198 -2.603; H -2.846 -3.875 -4.195; H -0.792 -4.073 -5.345; H 0.145 -4.390 -3.850; H 0.590 -3.023 -4.925; H -4.215 -2.414 1.566; H -3.190 -3.485 2.561; H -4.286 -4.183 1.334; H -2.281 -5.391 0.183; H -1.238 -4.732 1.479; H -0.828 -4.427 -0.228; H 3.280 -4.842 -0.388; H 1.725 -4.979 0.480; H 1.740 -4.596 -1.264; H 2.990 -1.075 -0.866; H 2.615 -2.348 -2.059; H 4.120 -2.448 -1.099; H -0.668 -0.861 5.059; H 1.054 -1.312 5.220; H -0.220 -2.425 5.798; H 0.958 -3.954 2.518; H 0.777 -4.292 4.266; H 2.025 -3.143 3.699; H 1.920 1.513 -4.057; H 3.396 0.601 -3.614; H 1.799 0.047 -3.038; H 4.389 2.761 -2.648; H 3.536 3.628 -1.346; H 2.896 3.676 -3.012; H -2.304 4.984 0.545; H -3.558 3.714 0.428; H -3.671 5.180 -0.583; H -0.706 4.219 -2.782; H -0.762 5.407 -1.458; H -2.058 5.389 -2.684; H -3.165 1.062 -0.505; H -4.449 0.873 0.726; H -3.406 -0.516 0.301; H -2.689 -0.770 2.809; H -3.792 0.583 3.204; H -2.067 0.665 3.664; H 3.186 -0.915 2.010; H 3.929 0.336 0.971; H 0.514 -1.644 -3.142; H -0.239 -2.637 -1.877; H -2.963 -3.107 -0.481; H 2.837 -2.797 0.978; H -1.017 -2.748 3.453; H 3.046 1.176 -1.216; H -2.873 3.206 -1.908; H -2.518 2.077 1.672; H 1.413 0.680 2.678; H -2.176 -1.022 -1.811; H 1.603 4.290 -0.241; H 0.116 4.840 0.578; H 1.689 4.968 1.431; H 0.571 3.742 3.241; H -0.122 2.108 2.908; H -0.909 3.556 2.237; H -3.890 -0.224 -4.365; H -4.692 1.033 -3.363; H -3.929 -0.363 -2.575; H -1.629 2.712 -4.263; H -3.415 2.790 -4.279; H -2.560 1.654 -5.371; H 2.650 2.853 2.466; H 2.855 2.554 0.715; H -0.521 0.924 -3.421; H -1.429 -0.325 -4.332"}, "TiC16H38N2O4 (the monomer)": {"search": "The learned potential OrbMol-v2 relaxed 40 shaken starts, with its groups turned and its ligands swung about the metal. DFT relaxed the shape that it has in the crystal's start, and the potential's lowest. They ended within 0.3 kJ/mol. The potential then pulled loose donor atoms onto the metal, and searched again if that helped. DFT relaxed the result, which lowered it by 0.6 kJ/mol. A longer search with the potential, from another seed, then proposed a form. DFT relaxed that, which lowered it by 4.8 kJ/mol.", "net_unpaired_electrons": 0, "ligand_atoms_at_bonding_distance": "Ti has 1 N and 4 O", "dipole_D": 1.83, "structure_Å": "Ti 0.270 0.379 0.349; O 0.757 0.373 -1.419; O 0.860 1.874 1.275; O 1.335 -0.916 1.061; O -1.304 -0.593 0.759; N -2.389 -2.088 -1.608; N -1.498 1.797 -0.248; C -3.225 -2.695 -2.633; C -1.338 -3.011 -1.190; C 0.602 -0.713 -3.551; C 2.835 -0.007 -2.567; C 2.918 3.093 1.001; C 1.848 2.763 3.275; C 2.125 -3.178 1.232; C 1.762 -1.730 3.283; C -3.173 -1.592 -0.477; C 1.433 -0.536 -2.284; C 2.109 2.161 1.899; C 1.286 -2.077 1.875; C -2.580 -0.350 0.207; C -2.030 2.484 0.943; C -1.117 2.789 -1.266; C -2.462 0.818 -0.781; H -3.969 -1.970 -2.995; H -3.767 -3.601 -2.271; H -2.598 -2.999 -3.486; H -1.759 -3.953 -0.764; H -0.711 -2.537 -0.426; H -0.713 -3.276 -2.057; H 0.532 0.243 -4.095; H 1.061 -1.459 -4.219; H -0.416 -1.044 -3.292; H 3.388 -0.695 -3.227; H 3.398 0.102 -1.627; H 2.776 0.978 -3.056; H 2.380 4.044 0.861; H 3.073 2.634 0.012; H 3.903 3.311 1.444; H 2.794 2.970 3.800; H 1.252 2.072 3.889; H 1.290 3.709 3.176; H 1.759 -3.401 0.219; H 2.079 -4.102 1.830; H 3.177 -2.859 1.159; H 2.809 -1.388 3.257; H 1.696 -2.608 3.944; H 1.142 -0.926 3.708; H -3.323 -2.384 0.292; H -4.176 -1.310 -0.843; H 1.519 -1.514 -1.767; H 2.667 1.209 2.024; H 0.225 -2.402 1.922; H -3.284 -0.085 1.026; H -1.271 3.182 1.317; H -2.244 1.754 1.734; H -2.959 3.034 0.693; H -1.987 3.408 -1.563; H -0.713 2.268 -2.143; H -0.336 3.441 -0.850; H -2.057 0.429 -1.729; H -3.449 1.289 -0.975"}}}, "notes_on_the_results": {"doubts": ["In the gas Ti–N is over 6% from the crystal's length, so the molecule's own bonding changes as it leaves."]}, "run_times": ["r²SCAN single point on a molecule, to choose its spin, in VASP, 6 runs (122 atoms): 157 to 953 s each on 32 vCPUs (AMD EPYC).", "rev-vdW-DF2 relaxation of a molecule in VASP, 2 runs (122 atoms): 1,991 to 6,578 s each on 32 vCPUs (AMD EPYC, Intel Xeon).", "rev-vdW-DF2 relaxation of a crystal and its cell in VASP, 2 runs (488 atoms): 10,083 to 11,073 s each on 32 vCPUs (AMD EPYC).", "single points on a crystal, up to r²SCAN+rVV10, in VASP (488 atoms): 15,876 s on 32 vCPUs (Intel Xeon).", "rev-vdW-DF2 single point on a molecule in its crystal's shape, in VASP (122 atoms): 659 s on 32 vCPUs (AMD EPYC).", "a search of a molecule's shapes, with the learned potential OrbMol-v2, 4 runs (61 to 122 atoms): 114 to 1,237 s each on 8 vCPUs (AMD EPYC, Intel Xeon).", "single points on a molecule, up to r²SCAN+rVV10, in VASP (122 atoms): 1,397 s on 32 vCPUs (AMD EPYC).", "single points on a molecule, up to PBE0, in VASP (122 atoms): 3,167 s on 32 vCPUs (AMD EPYC).", "r²SCAN single point on a molecule, to choose its spin, in VASP, 2 runs (61 atoms): 109 to 144 s each on 16 vCPUs (AMD EPYC).", "rev-vdW-DF2 relaxation of a molecule in VASP, 4 runs (61 atoms): 1,482 to 5,183 s each on 16 vCPUs (AMD EPYC, Intel Xeon).", "single points on a molecule, up to r²SCAN+rVV10, in VASP (61 atoms): 1,029 s on 16 vCPUs (AMD EPYC).", "single points on a molecule, up to PBE0, in VASP (61 atoms): 364 s on 16 vCPUs (AMD EPYC)."]}